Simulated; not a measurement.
{"formula": "Sr2PtP", "space_group": "P2_1/m", "property": "optical response and colour of a metal", "method": {"name": "r²SCAN+rVV10", "program": "dft", "known_error": "In our tests on 21 metals, its reflectance near 633 nm missed the measured one by 4 percentage points in the median, but by 19 to 28 in copper, TiN and AuAl₂, and in an earlier test by 38 in VN."}, "notes": ["The spectrum is that of independent particles, without local fields or spin–orbit coupling. The free electrons' damping isn't calculated, but taken as 0.1 eV. The transitions between bands are smeared by 0.1 eV, and their lifetimes, which would smooth peaks and dips, are left out.", "A reflectance is a flat surface's at normal incidence, and the colour is that of its mirror reflection in daylight. They and ε are means over polarisations. The film is free-standing and has that mean ε, and the sunlight is AM1.5G. The sphere is far smaller than the wavelength, and a value for a range is a mean over photon energy.", "The lowest plasmon is taken as the first energy at which ε₁ rises through zero with an ε₂ under 2, or under 5 if that zero is sharp. The strongest peak of energy loss can lie far higher. Over 8 eV ε₁ often grazes zero, so the plasmon can be many eV wide, and another zero could have counted. Its energy hasn't been tested against measurement."], "structure": {"cell": {"a": 5.773, "b": 4.39, "c": 8.513, "beta": 105.45}, "sites": [["Sr", "2e", 0.208, 0.25, 0.4153], ["Sr", "2e", 0.7231, 0.25, 0.9384], ["Pt", "2e", 0.1898, 0.25, 0.7696], ["P", "2e", 0.6654, 0.25, 0.2851]], "relaxed_in": "r²SCAN+rVV10", "starting_structure": "a calculated one from the Alexandria database"}, "values": {"unscreened_plasma_energy_of_free_electrons_eV": 2.36, "least_unscreened_plasma_energy_over_polarisations_eV": 1.41, "polarisation_of_plasmon_and_onset": "in the direction in which the crystal conducts best", "lowest_plasmon_eV": 12.38, "interband_onset_eV": null, "reflectance_percent": {"450 nm": 33, "550 nm": 42, "633 nm": 44, "650 nm": 44}, "permittivity_at_633_nm": {"ε1": 7.5, "ε2": 16}, "interband_ε2": {"0.5 eV": 10, "0.75 eV": 8.6, "1 eV": 8.2, "1.25 eV": 6.2, "1.5 eV": 5.8, "2 eV": 16, "3 eV": 7.7, "5 eV": 5.4}, "colour_CIELAB": {"L*": 71, "a*": -2, "b*": 10, "C*": 11}, "sunlight_absorbed_by_an_opaque_piece_percent": 63, "daylight_through_a_10_nm_film_percent": 34, "width_of_hyperbolic_range_eV": 0.0, "absorption_of_a_small_sphere_in_water_um2_per_um3": {"400 to 700 nm": 17, "700 to 1350 nm": 4.9}, "mean_interband_ε2_from_800_to_2500_nm": 7.6}, "ground_state": {"method": "r²SCAN+rVV10", "program": "dft", "energy_above_hull_meV_per_atom": 114, "magnetic_order": "none"}, "notes_on_the_results": {"notes": ["The free electrons' plasma energy is 2.36 eV (3.4 along b, 1.7 at 5° from a and 1.4 nearly perpendicular to the ab plane). The plasmon is given for light polarised in the direction in which the crystal conducts best. That polarisation's ε₁ first rises through zero at 0.97 eV, but with an ε₂ of 14 that is too damped to count as a plasmon. The lowest zero that is sharp, or has little loss, is the plasmon at 12.38 eV.", "Up to 8 eV, the mean ε₂ of the transitions between bands has local peaks of 16 at 2.0 eV and 9.1 at 4.1 eV. For light polarised in the direction in which the crystal conducts best, the ε₂ of the transitions between bands is already over 1 at 0.3 eV, the lowest energy that is looked at, so no onset is given. A clear window, in which it stays under 1 just above the plasmon, is looked for only where the plasmon lies under 5 eV.", "At 633 nm, by axis, ε is 6.3 + 27i along b, 6.3 + 12i at 30° from a and 9.9 + 11i at 15° from c. Depending on the polarisation, the reflectance runs from 38 to 55%, a contrast of 17 points.", "The absorption of a small sphere of it in water has no strong, clear peak between 0.5 and 5 eV, but rises to 66 μm² per μm³ by 5 eV. The sphere's plasmon needs ε₁ near −3.5 and a small ε₂.", "From 4.06 eV to 5.29 eV, ε₁ is negative for one polarisation and positive for another, and that is the widest of several such stretches. But to count as hyperbolic it has to be larger in size than ε₂ in both, and no such range is 0.05 eV wide. Within that stretch it comes nearest at 4.46 eV, where ε is −1.8 + 5.8i along b and 1.4 + 4.4i at 27° from a."]}, "run_times": {"this_property": ["r²SCAN+rVV10 single point with independent-particle optics (8 atoms, 288 k-points, 132 bands, k·p interpolation between the k-points): 28 s on 16 vCPUs (AMD EPYC)."]}}